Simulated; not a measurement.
{"formula": "Ag2BiMnS4", "space_group": "Pmn2_1", "property": "Bader charges", "method": {"name": "r²SCAN, with Bader's analysis of the density", "program": "our DFT code", "known_error": "In our tests on over 100 crystals, our DFT code's and VASP's mean charges of an element differed by 0.01 e in the median, and by about 0.3 e at most, in perchlorates, where our DFT code's match a calculation with all the electrons."}, "notes": ["A Bader charge is not an oxidation state: in a salt it's usually smaller, and in an alloy it also counts how the atoms share the space.", "Our own script averages the atoms' charges, and gives any maximum of the density on a bond between two like atoms of a non-metal or metalloid to those atoms.", "Electrons between the atoms, as in an electride, count as an atom's unless the density has a maximum there.", "The values leave out spin–orbit coupling.", "The remaining notes are on the crystal's structure and ground state.", "Without a U, r²SCAN can turn an insulating sulfide or selenide with moments into a metal, as r²SCAN did GaV₄S₈ in our tests, though most such metals had no gap in HSE06 either.", "r²SCAN can give a metal moments that are too large, or that the real one lacks, and can choose the wrong order."], "values": {"mean_charges_e": {"Ag": 0.44, "Bi": 1.3, "Mn": 1.24, "S": -0.86}, "mean_basin_volumes_Å3": {"Ag": 22.1, "Bi": 26.4, "Mn": 13.2, "S": 27.6}}, "structure": {"cell": {"a": 8.552, "b": 6.875, "c": 6.606}, "sites": [["Ag", "4b", 0.2511, 0.1829, 0], ["Bi", "2a", 0, 0.2985, 0.4945], ["Mn", "2a", 0, 0.6719, 0.0068], ["S", "2a", 0, 0.352, 0.8878], ["S", "2a", 0, 0.6553, 0.3648], ["S", "4b", 0.2129, 0.8341, 0.88]], "relaxed_in": "r²SCAN", "starting_structure": "a calculated one from the Alexandria database"}, "ground_state": {"method": "r²SCAN", "program": "our DFT code", "energy_above_hull_meV_per_atom": 89, "magnetic_order": "ferromagnetic"}, "run_times": {"this_property": ["Our DFT code, r²SCAN single point with Bader charges (16 atoms, 240 k-points, spin-polarised): 81 s on 16 vCPUs (AMD EPYC)."]}}